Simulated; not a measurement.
{"step": "CH3CH2CH3* → CH3CH2CH2* + H*", "face": "Ir(211)", "about": "Part of a network of reactions for the thermal atomic layer deposition of Ir on itself. The slab was cut from the crystal at rev-vdW-DF2's lattice (a = 3.859 Å), and is 8.5 Å thick, with its lowest 50% of atoms held. It has (111) terraces three atoms wide, between (100) steps. In rev-vdW-DF2's tests of this slab with Cl, CO and an adatom, a finer k-mesh than the energies' moved an energy of adsorption by up to 0.008 eV (0.4%), a wider cell (where the site was the same) by 0.009 eV (0.5%), and more held layers by 0.02 eV (1.2%), where the percentages are of those energies' mean size.", "method": "Plane-wave PAW DFT in our DFT code. rev-vdW-DF2 made the structures and vibrations, from starts that learned potentials proposed, and r²SCAN+rVV10, optB88-vdW and RPBE are single points on those structures. optB88-vdW is close kin to rev-vdW-DF2, so their agreement shows little, and RPBE has no dispersion, so it binds large fragments too weakly. A star marks what is adsorbed. Each fragment is alone in its cell on a clean face, where a film that grows is crowded and rough. Energies are electronic, with no zero-point energy unless they say so. The slab is Ir72, with its lowest 36 atoms held, in a cell of 1.09 nm² by 27.5 Å, with a dipole correction. Its k-mesh is 2×2 shifted for structures and 3×3 shifted for energies, which are extrapolated from a Gaussian smearing of 0.2 eV. Each energy had a search for lower electronic states. rev-vdW-DF2's also tested for a magnet, and the other methods have spin only where it found one. Wavenumbers are with the slab held still, so by the reduced mass the stretch of a bond to one of its atoms is too low, by up to about half where that atom is much the lighter. Reactants and products are each at their lowest found, and apart, from runs that aren't among those timed here. Free molecules and solids were relaxed in rev-vdW-DF2 too, in cells and meshes of their own, and each method has one cutoff for them and the slab. Atoms count as bonded within 1.22 times the sum of their covalent radii plus 0.1 Å, and hollows of different stacking aren't told apart.", "search": "The learned potential PET-MAD began 18 scans and 40 guesses with the bonds half made, and refined the lowest, which it also tried at 24 other places. Another learned potential climbed from 32 copies of the lowest tops. DFT tried 4 of the lowest paths, and a lower one may exist. Moves between sites and conformers are taken to be faster than the step. One calculator jumped between all these structures, which is the likely cause of any warning on its trajectory's energy.", "known_errors": ["Against 15 barriers of small molecules on Ru, Rh, Ir and NiAl, derived from measurements (three are those of functionals that match molecular beams, one of them RPBE), the mean absolute error was 0.41 eV (46% of the mean size) in rev-vdW-DF2, 0.50 (55%) in r²SCAN+rVV10, 0.35 (39%) in optB88-vdW and 0.16 (18%) in RPBE. On average rev-vdW-DF2 put the 7 from the gas 0.56 eV (77%) too low, the 5 splittings on the surface 0.29 eV (31%) too low and the 3 recombinations 0.28 eV (22%) too high. In rev-vdW-DF2, 29 differences between them of over 0.2 eV (0.87 on average) were 58% off, and 86% had the right sign. So rev-vdW-DF2 missed our pass mark (0.2 eV and 25%, with differences under 50% off and 85% right in sign). RPBE met it. Trends between faces are barely tested. No measured case had a halogen, a precursor or a large ligand, or was on Mo or a silicide.", "A random 162 steps were searched again on PET-MAD alone, about three times as hard and from another seed. In rev-vdW-DF2 its top was over 0.1 eV lower (about 14% of a typical barrier) in 24, and that much higher in 11. Only 10 of the lower ones were converged saddles that lead to the products, and those were at most 0.5 eV lower.", "As a test of the program alone, VASP made r²SCAN+rVV10 single points on the same structures for 1099 steps of smaller fragments without spin. Its barriers differed from our DFT code's by a mean 0.004 eV (0.6% of their mean size), and by at most 0.03."], "outcome": "The top is a saddle that was converged on DFT's forces, with a negative curvature along its mode. DFT relaxations from its two sides gave the structures before and after it. Those could stop at 0.05 eV/Å, so either may be a shelf and no true minimum.", "top_above_the_reactants_eV": {"rev-vdW-DF2": 0.29, "r²SCAN+rVV10": 0.24, "optB88-vdW": 0.38, "RPBE": 0.44, "range": "0.20 eV, 59% of their mean size (0.14 eV without RPBE)"}, "top_above_the_free_molecule_eV": {"rev-vdW-DF2": -0.23, "r²SCAN+rVV10": -0.47, "optB88-vdW": -0.19, "RPBE": 0.63, "range": "1.10 eV, 289% of their mean size (0.28 eV without RPBE)", "signs": "differ, but only by RPBE's"}, "reaction_energy_eV": {"rev-vdW-DF2": -0.77, "r²SCAN+rVV10": -0.94, "optB88-vdW": -0.65, "RPBE": -0.55, "range": "0.39 eV, 54% of their mean size (0.29 eV without RPBE)", "signs": "agree"}, "rates": {"about": "By transition-state theory, at kT/h over the highest in free energy of the top and the two sides, with no tunnelling, diffusion or count of equivalent paths. Where two fragments meet, a constant is per site, and is to be multiplied by both coverages. The adsorbate's atoms vibrate harmonically on a rigid slab, with imaginary modes and those under 50 cm⁻¹ raised to that, which understates the entropy of what is loosely bound.", "°C": [200, 300, 400], "forward": {"rev-vdW-DF2_zero_point_change_to_the_top_eV": -0.1, "rev-vdW-DF2_prefactor_over_the_top_at_300_°C_per_s": "1.4e+12", "log10_rate_constant_per_s": {"rev-vdW-DF2": [10.1, 10.5, 10.7], "r²SCAN+rVV10": [10.6, 10.9, 11.1], "optB88-vdW": [9.1, 9.7, 10.1], "RPBE": [8.5, 9.1, 9.6], "range": [2.1, 1.8, 1.5], "range_without_RPBE": [1.5, 1.2, 1.0]}}, "backward": {"rev-vdW-DF2_zero_point_change_to_the_top_eV": 0.02, "rev-vdW-DF2_prefactor_over_the_top_at_300_°C_per_s": "1.9e+13", "log10_rate_constant_per_s": {"rev-vdW-DF2": [1.7, 3.8, 5.2], "r²SCAN+rVV10": [0.5, 2.8, 4.4], "optB88-vdW": [2.0, 4.0, 5.5], "RPBE": [2.4, 4.3, 5.7], "range": [1.9, 1.5, 1.3], "range_without_RPBE": [1.5, 1.2, 1.1]}}, "from_the_gas": {"about": "Of an ideal gas that is trapped at every collision, and then either leaves or takes this step, on 15 sites a nm².", "collisions_per_site_and_s_at_10_Pa": [12000.0, 11000.0, 10000.0], "log10_chance_per_collision": {"rev-vdW-DF2": [-0.2, -0.5, -0.8], "r²SCAN+rVV10": [0.0, 0.0, 0.0], "optB88-vdW": [-0.5, -0.8, -1.1], "RPBE": [-9.0, -8.0, -7.2], "range": [9.0, 8.0, 7.2], "range_without_RPBE": [0.5, 0.8, 1.1]}}}, "in_rev-vdW-DF2": {"apart": {"CH3CH2CH3*": "no bond to the slab", "CH3CH2CH2*": "C to 2 Ir; H to 1 Ir", "H*": "H to 2 Ir"}, "along_the_path": {"before": {"eV_against_the_top_on_the_structures_mesh": -0.32, "parting_C1–H4_Å": 1.14, "bonded": "no bond to the slab"}, "top": {"eV_against_the_top_on_the_structures_mesh": 0.0, "parting_C1–H4_Å": 1.5, "bonded": "C to 1 Ir; H to 1 Ir"}, "after": {"eV_against_the_top_on_the_structures_mesh": -0.73, "parting_C1–H4_Å": 2.45, "bonded": "C to 1 Ir; H to 2 Ir; H to 1 Ir"}}, "at_the_top": {"bonds_to_the_slab_Å": {"C1–Ir(s)": [2.27], "H4–Ir(s)": [1.63]}, "own_bonds_Å": {"C1–C5": 1.52, "C5–H6": 1.15, "C5–C8": 1.52}, "bader_charge_e": 0.08, "bader_charges_e": {"C1": -0.11, "C5": 0.05, "C8": 0.02}, "work_function_eV": {"clean": 5.53, "with_it": 4.72}, "d_band_centre_of_the_bonded_atoms_when_clean_eV": -1.9, "largest_move_of_a_slab_atom_Å": 0.09, "wavenumbers_cm-1": "808i 37 64 111 118 193 270 334 390 477 719 768 865 960 1000 1038 1141 1150 1199 1283 1362 1387 1400 1437 1443 2078 2419 2902 2932 2936 2996 2999 3018", "structure_Å": "C1 0.00 0.00 2.30; H2 -0.70 -0.85 2.26; H3 0.79 -0.28 3.03; H4 1.20 0.30 1.45; C5 -0.66 1.30 2.72; H6 -1.51 1.58 2.01; H7 -1.21 1.13 3.66; C8 0.29 2.48 2.87; H9 0.83 2.68 1.93; H10 1.04 2.27 3.65; H11 -0.25 3.40 3.15; Ir(s) 0.41 -0.07 0.07"}}, "notes": ["In RPBE the reactant lies above the free molecule at this structure, so that method's rates here mean little.", "No barrier was sought between the gas and its adsorbed state."], "run_times": ["a search for a fragment's poses with the learned potential PET-MAD (83 atoms): 724 s on 16 vCPUs (Intel Xeon).", "a search for a step's saddles with the learned potential PET-MAD (83 atoms): 858 s on 16 vCPUs (Intel Xeon).", "rev-vdW-DF2 search for a saddle and its ends in our DFT code, with the learned potential PET-MAD choosing the steps, 2 runs (83 atoms): 984 to 1,059 s each on 16 vCPUs (AMD EPYC, Intel Xeon).", "rev-vdW-DF2 relaxation of a slab in our DFT code (72 atoms): 37 s on 16 vCPUs (AMD EPYC).", "rev-vdW-DF2 single point on a slab in our DFT code, with a search for lower electronic states, 3 runs (72 to 83 atoms): 43 to 846 s each on 16 vCPUs (AMD EPYC, Intel Xeon).", "r²SCAN+rVV10 single point on a slab in our DFT code, with a search for lower electronic states, 2 runs (72 to 83 atoms): 302 to 423 s each on 16 vCPUs (AMD EPYC, Intel Xeon).", "optB88-vdW single point on a slab in our DFT code, with a search for lower electronic states, 2 runs (72 to 83 atoms): 69 to 76 s each on 16 vCPUs (AMD EPYC).", "RPBE single point on a slab in our DFT code, with a search for lower electronic states, 2 runs (72 to 83 atoms): 53 to 55 s each on 16 vCPUs (AMD EPYC).", "searches for saddles and their ends with a learned potential, and not DFT (83 atoms): 20 s on one shared H100.", "rev-vdW-DF2 force constants of an adsorbate by finite differences in our DFT code, 2 runs (83 atoms): 1,378 to 1,798 s each on 16 vCPUs (Intel Xeon)."]}